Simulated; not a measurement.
{"formula": "NdTiO3", "space_group": "Pnma", "property": "electronic permittivity and Born charges", "method": {"name": "HSE06 perturbation theory, with the ions held, on the structure from r²SCAN+U (U = 1.4 eV on Ti), in its magnetic order", "program": "our DFT code", "known_error": "In our tests of HSE06 on 15 magnetic insulators, beside four in which it gave no value or didn't finish, the electronic permittivity was typically 6% from the measured one, and no crystal's mean error was much over 10%, except in two compounds of Eu, whose values were 20 and 51% too high, but no tested crystal had 4f in the core."}, "notes": ["The indices and the reflectance, at normal incidence, hold well below the gap and above the vibrations, and the polarisability is by Clausius and Mossotti's relation. A single permittivity is a mean over directions, and the single index and the reflectance follow from the mean electronic permittivity. The principal indices are listed lowest first, and the birefringence is their spread.", "Tensors have x along a and y in the plane of a and b, and a Born tensor is that of the atom at its site's listed position, with a row for each direction of the field. An element's sites are numbered in the structure's order.", "The structure's stability wasn't tested in HSE06.", "The remaining notes are on the crystal's structure and ground state.", "Nd is calculated as trivalent, with its 4f electrons held in the core, so their moment and levels are left out. Its PAW file is pslibrary's, regenerated with an added f projector that was set by agreement with VASP.", "r²SCAN+U can choose the wrong magnetic order, or give one to a crystal that really has none.", "A U can give moments to a compound with one d electron that really has none, as it does the metal SrVO₃, and VO₂, whose ions really pair."], "caution": "Some of these results are doubtful; see the notes after them.", "structure": {"cell": {"a": 5.772, "b": 7.78, "c": 5.498}, "sites": [["Nd", "4c", 0.0661, 0.25, 0.4818], ["Ti", "4a", 0, 0, 0], ["O", "4c", 0.4742, 0.25, 0.6012], ["O", "8d", 0.1971, 0.5486, 0.7007]], "relaxed_in": "r²SCAN+U (U = 1.4 eV on Ti)", "starting_structure": "a calculated one from the Materials Project"}, "values": {"electronic_permittivity": 4.97, "refractive_index": 2.23, "principal_refractive_indices": [2.202, 2.242, 2.246], "birefringence": 0.044, "reflectance_below_the_gap": 0.145, "electronic_polarisability_Å3_per_formula_unit": 8.4, "electronic_permittivity_tensor": [[5.03, 0, 0], [0, 4.85, 0], [0, 0, 5.04]], "born_charges_e": [{"site": "Nd", "mean": 4.1, "tensor": [[4.08, 0, 0.16], [0, 3.98, 0], [0.31, 0, 4.23]]}, {"site": "Ti", "mean": 3.7, "tensor": [[3.57, -0.13, -0.35], [-0.17, 3.87, -0.21], [-0.22, -0.07, 3.66]]}, {"site": "O1", "mean": -2.67, "tensor": [[-2.02, 0, -0.45], [0, -3.53, 0], [-0.44, 0, -2.47]]}, {"site": "O2", "mean": -2.56, "tensor": [[-2.82, 0.14, 0.55], [0.11, -2.16, 0.07], [0.59, 0, -2.71]]}]}, "ground_state": {"method": "r²SCAN+U", "program": "our DFT code", "energy_above_hull_meV_per_atom": 0, "magnetic_order_without_4f_moments": "ferromagnetic"}, "notes_on_the_results": {"notes": ["Where the gap without exact exchange is narrow or closed, as it is here, HSE06's electronic permittivity can be far off.", "The remaining notes are on the crystal's structure and ground state.", "The lowest calculated mixture of competing phases rests on the fitted energy of Ti, with which that metal's compounds are usually off by 0.1 eV for each of its atoms, and seldom by over 0.3. Alloys and other metal-rich compounds of Ti are left out in r²SCAN+U, and one of them might lower the mixture."]}, "run_times": {"this_property": ["Our DFT code, HSE06 single point (20 atoms, 36 k-points, spin-polarised): 3.4 min on 16 vCPUs (AMD EPYC).", "Our DFT code, HSE06 DFPT permittivity and Born charges with their ground state (20 atoms, 36 k-points, spin-polarised): 37 min on 32 vCPUs (AMD EPYC).", "Together these used 21 vCPU-hours."]}}